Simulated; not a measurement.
{"formula": "C11H15NO2", "space_group": "P2_1", "property": "spin–orbit splittings at the band edges", "method": {"name": "r²SCAN with spin–orbit coupling", "program": "dft", "known_error": "In our tests on 11 semiconductors with no atom heavier than tellurium, r²SCAN's split-off energies were typically 5% under the measured ones (in Carrier and Wei, arXiv:cond-mat/0403409), while its gaps are usually too narrow, and its spin splittings have had only one test against measurement (Sakano et al., arXiv:1205.3005)."}, "notes": ["The bands, and so the gap, were made self-consistent with spin–orbit coupling, with no atom moved.", "Coordinates of k are in the reciprocal axes of the conventional cell.", "The remaining notes are on the crystal's structure and ground state.", "In a crystal of molecules, the gap in r²SCAN+rVV10 was typically 35 to 45% narrower than by G₀W₀ in our tests."], "values": {"r²SCAN_gap_without_the_coupling_eV": 4.31, "r²SCAN_gap_with_the_coupling_eV": 4.31, "valence_top_at": "Γ", "conduction_bottom_at": "zone-boundary point k = (0.5, 0, 0)", "valence_spin_splitting_meV": 0, "valence_spin_splitting_coefficient_α_eV_Å": "under 0.05", "conduction_spin_splitting_meV": 0, "conduction_spin_splitting_coefficient_α_eV_Å": "under 0.05"}, "structure": {"cell": {"a": 5.877, "b": 8.014, "c": 10.04, "beta": 97.16}, "sites": [["C", "2a", 0.031, -0.0071, 0.4388], ["C", "2a", 0.0574, 0.8484, 0.7912], ["C", "2a", 0.1151, 0.1326, 0.3553], ["C", "2a", 0.2155, 0.4566, 0.6285], ["C", "2a", 0.2194, 0.0922, 0.9249], ["C", "2a", 0.2394, 0.9803, 0.8199], ["C", "2a", 0.2576, 0.5906, 0.7379], ["C", "2a", 0.378, 0.2194, 0.9545], ["C", "2a", 0.4206, 0, 0.7444], ["C", "2a", 0.4213, 0.6287, 0.2273], ["C", "2a", 0.4409, 0.7376, 0.1218], ["H", "2a", 0.0169, 0.0383, 0.5406], ["H", "2a", 0.0318, 0.7858, 0.8863], ["H", "2a", 0.1049, 0.4105, 0.2438], ["H", "2a", 0.0765, 0.0785, 0.9831], ["H", "2a", 0.1888, 0.0773, 0.2692], ["H", "2a", 0.1689, 0.7986, 0.5314], ["H", "2a", 0.2226, 0.3313, 0.6722], ["H", "2a", 0.2425, 0.2141, 0.4106], ["H", "2a", 0.2161, 0.5416, 0.8347], ["H", "2a", 0.2868, 0.6464, 0.2906], ["H", "2a", 0.3188, 0.8384, 0.1003], ["H", "2a", 0.361, 0.3054, 0.0362], ["H", "2a", 0.4343, 0.6351, 0.7523], ["H", "2a", 0.4393, 0.9167, 0.6617], ["H", "2a", 0.5153, 0.4216, 0.56], ["O", "2a", 0.1816, 0.8546, 0.4441], ["O", "2a", 0.3658, 0.4707, 0.5289], ["N", "2a", 0.0958, 0.7244, 0.6905]], "relaxed_in": "r²SCAN+rVV10", "starting_structure": "a measured one from the Crystallography Open Database"}, "ground_state": {"method": "r²SCAN+rVV10", "program": "dft", "energy_above_hull_meV_per_atom": 166, "magnetic_order": "none"}, "notes_on_the_results": {"notes": ["Without the coupling, neither edge is a threefold level that lies clear of the other bands, so no split-off energy is given.", "Spins at the valence edge: the band's two branches lie within 1 meV of each other. Near Γ they have no splitting that is linear in k, or one with a coefficient under 0.05 eV Å.", "Spins at the conduction edge: the band's two branches lie within 1 meV of each other. Near the zone-boundary point k = (0.5, 0, 0) they have no splitting that is linear in k, or one with a coefficient under 0.05 eV Å.", "The remaining notes are on the crystal's structure and ground state.", "Its volume ends 7% smaller than in the measured structure from which it began. The calculation leaves out thermal and zero-point expansion."]}, "run_times": {"this_property": ["r²SCAN single point, 2 runs (58 atoms): 16 s (24 k-points) and 28 s (90 k-points) on 16 vCPUs (Intel Xeon).", "r²SCAN single point with band energies, 3 runs (58 atoms, 24 k-points): from 25 s (bands at 36 k-points) to 44 s (bands at 55 k-points) on 16 vCPUs (Intel Xeon), summing to 94 s.", "r²SCAN+SOC single point with band energies (58 atoms, 24 k-points, with a search for the band edges over many further k-points): 3.2 min on 16 vCPUs (Intel Xeon).", "Together these used 88 vCPU-minutes."]}}